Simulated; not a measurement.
{"material": "amorphous Mg₀.₇Lu₀.₃O₀.₇N₀.₃ on GaN", "family": "amorphous insulators on GaN and silicon carbide", "design": {"channel": "GaN", "host": "Mg", "guest": "Lu", "share": 0.3, "nitrogen": 0.3}, "what": "one cell of amorphous Mg₀.₇Lu₀.₃O₀.₇N₀.₃", "formula": "Lu18Mg42N18O42", "method": "Quenched from the melt with the learned potential PET-MAD, which also gave the vibrations, and relaxed with its cell in r²SCAN (our DFT code). The gap with vibrations is from one snapshot, so its difference from the gap at rest is noisy. A gap is at Γ. It passes over one filled level for every 20 anions, and up to as many empty ones that are spread over fewer than ten atoms. The optical permittivity is from r²SCAN in VASP.", "check_against_measurements": {"summary": "Barriers for holes were compared with 18 photoemission values from three groups, mostly of simple oxides on GaN. A change of insulator within one group's values was 0.63 eV off, against 1.03 eV for predicting no change, but among the metal oxides alone it was hardly better than predicting no change. Barriers for electrons failed the same check (1.6 eV off, no better than no change), and oxynitrides, the interface's own dipole and the other properties are unchecked.", "properties": {"barrier for holes": {"bar": "missed, with an error in a change of 0.63 eV, where 0.5 was allowed and predicting no change gives 1.03", "least_change_taken_as_resolved": "0.65 eV"}}, "failed": {"barrier for electrons": "an error in a change of 1.63 eV, against a bar of 0.50 and 1.60 for predicting no change"}}, "known_limit": "Against 12 measured cases on GaN and SiC, ten of this method's conduction edges were within about 0.8 eV, as often high as low. MgO's was about 3 eV too low, and that of an oxide of Al and Ti 1.5 eV too high. So a change in the barrier for electrons between insulators was no better than predicting none.", "caveats": ["By our own rule, a cell is partly crystallised if its cations' strongest Bragg peak is over half a perfect crystal's. Glassy ones have 0.15 to 0.4 of it, and some lie between.", "The hybrid's gaps of these glasses can miss those of real films by about 2 eV either way. Silica's is 9.9 eV against a measured 8.9 (Afanas'ev and Stesmans, 2000), and MgO's barriers on GaN are 2.3 eV for holes and 0.1 for electrons, against a measured 1.2 and 2.8 (Supardan and colleagues, 2019)."], "quench_ps": 14.1, "partly_crystallised": false, "density_g_cm3": 5.474, "optical_permittivity_zz": 3.893, "gap_ev": {"r2scan": 2.14, "hse06": 2.83, "dielectric_dependent_pbe0": 3.593, "dielectric_dependent_pbe0_with_vibrations": 3.499}, "cations": {"Lu": {"anions_around": 5.778, "median_bond_angstrom": 2.249}, "Mg": {"anions_around": 4.238, "median_bond_angstrom": 2.052}}, "largest_force_left_ev_angstrom": 0.025, "structure_from_learned_potential": {"lattice_angstrom": [[11.544, 0.0, 0.0], [0.0, 11.544, 0.0], [0.0, 0.0, 11.544]], "sites_fractional": [["Mg", 0.0908, 0.9256, 0.7265], ["Lu", 0.9286, 0.5793, 0.647], ["Mg", 0.7067, 0.4679, 0.3225], ["Lu", 0.2164, 0.2481, 0.3665], ["Mg", 0.5803, 0.654, 0.4036], ["O", 0.2501, 0.112, 0.4988], ["O", 0.1096, 0.2225, 0.2187], ["O", 0.6143, 0.0579, 0.4571], ["Mg", 0.3462, 0.0334, 0.9434], ["Mg", 0.3922, 0.3786, 0.2366], ["N", 0.9652, 0.4661, 0.2482], ["Mg", 0.7113, 0.1244, 0.0813], ["O", 0.0704, 0.6306, 0.7636], ["N", 0.4053, 0.2174, 0.3217], ["Mg", 0.1046, 0.3667, 0.6148], ["Mg", 0.5538, 0.2288, 0.7766], ["O", 0.8248, 0.4378, 0.5703], ["Lu", 0.3757, 0.4799, 0.5004], ["N", 0.0136, 0.989, 0.5727], ["Mg", 0.1035, 0.7765, 0.2111], ["N", 0.3846, 0.9345, 0.3352], ["N", 0.2347, 0.6573, 0.2282], ["N", 0.714, 0.9333, 0.7365], ["Mg", 0.083, 0.4812, 0.8681], ["O", 0.9929, 0.4189, 0.7263], ["N", 0.9793, 0.8848, 0.8567], ["Mg", 0.4463, 0.7957, 0.9438], ["O", 0.3828, 0.9446, 0.5975], ["Mg", 0.5888, 0.6373, 0.0604], ["N", 0.0753, 0.5963, 0.0176], ["O", 0.2396, 0.4556, 0.6271], ["Mg", 0.8433, 0.8018, 0.7704], ["Mg", 0.7463, 0.7393, 0.2694], ["O", 0.0503, 0.1086, 0.0029], ["O", 0.9174, 0.0675, 0.269], ["O", 0.4669, 0.0046, 0.8181], ["O", 0.8207, 0.4152, 0.9051], ["O", 0.7186, 0.6298, 0.714], ["Lu", 0.8341, 0.3219, 0.735], ["Mg", 0.1463, 0.4846, 0.2364], ["O", 0.8581, 0.7527, 0.1466], ["Mg", 0.0196, 0.7153, 0.9017], ["Mg", 0.0585, 0.0716, 0.1676], ["Mg", 0.1116, 0.948, 0.9648], ["Mg", 0.0981, 0.1774, 0.8417], ["Mg", 0.4511, 0.2577, 0.9948], ["Lu", 0.9073, 0.5741, 0.097], ["Lu", 0.5701, 0.9718, 0.6167], ["Mg", 0.7441, 0.069, 0.3317], ["O", 0.789, 0.9793, 0.029], ["O", 0.7118, 0.5308, 0.1399], ["Mg", 0.7871, 0.802, 0.9993], ["O", 0.3228, 0.6564, 0.5079], ["Lu", 0.6781, 0.3832, 0.0309], ["O", 0.0952, 0.3253, 0.9377], ["N", 0.7494, 0.279, 0.3496], ["Mg", 0.8835, 0.9208, 0.1755], ["Lu", 0.4212, 0.0599, 0.1942], ["O", 0.3958, 0.2566, 0.8274], ["O", 0.2872, 0.5214, 0.8572], ["O", 0.0472, 0.6055, 0.5038], ["O", 0.3297, 0.1588, 0.0547], ["Lu", 0.8618, 0.0456, 0.6754], ["Lu", 0.3264, 0.1229, 0.6996], ["O", 0.6132, 0.1907, 0.9414], ["Lu", 0.6384, 0.2415, 0.5174], ["Mg", 0.9317, 0.2789, 0.9584], ["N", 0.6227, 0.7895, 0.9412], ["O", 0.8912, 0.7631, 0.6146], ["O", 0.0474, 0.2765, 0.4777], ["Mg", 0.0943, 0.1392, 0.5679], ["Mg", 0.3253, 0.39, 0.7556], ["O", 0.4217, 0.6664, 0.0491], ["Mg", 0.5811, 0.2386, 0.2628], ["O", 0.8216, 0.2572, 0.0869], ["Mg", 0.1871, 0.663, 0.4017], ["Lu", 0.917, 0.2817, 0.2401], ["N", 0.4159, 0.7349, 0.7659], ["Mg", 0.4563, 0.5691, 0.8327], ["Mg", 0.9269, 0.5687, 0.3856], ["Mg", 0.6056, 0.7566, 0.756], ["O", 0.7906, 0.8921, 0.3552], ["Mg", 0.7399, 0.5648, 0.8655], ["O", 0.0563, 0.9098, 0.124], ["Lu", 0.2603, 0.5723, 0.043], ["Lu", 0.2405, 0.6333, 0.696], ["O", 0.2647, 0.4089, 0.1256], ["Lu", 0.2375, 0.924, 0.4651], ["N", 0.0926, 0.8276, 0.3816], ["Lu", 0.6318, 0.9757, 0.8998], ["O", 0.1729, 0.2283, 0.6945], ["O", 0.1903, 0.814, 0.6379], ["N", 0.5864, 0.7978, 0.5254], ["O", 0.3817, 0.9109, 0.0605], ["Mg", 0.4225, 0.0948, 0.4473], ["Mg", 0.8789, 0.3047, 0.482], ["O", 0.4622, 0.4899, 0.6772], ["Mg", 0.763, 0.7737, 0.5043], ["O", 0.5259, 0.3384, 0.1306], ["O", 0.5687, 0.7478, 0.2568], ["O", 0.4952, 0.1621, 0.6177], ["N", 0.6084, 0.0687, 0.209], ["Mg", 0.041, 0.7852, 0.5457], ["O", 0.5892, 0.5144, 0.9279], ["N", 0.2186, 0.0083, 0.825], ["Lu", 0.6402, 0.5021, 0.6027], ["O", 0.8542, 0.6759, 0.909], ["O", 0.8037, 0.19, 0.582], ["Lu", 0.3856, 0.7787, 0.2048], ["Mg", 0.5705, 0.9051, 0.3566], ["Mg", 0.3238, 0.8833, 0.7471], ["O", 0.2581, 0.4264, 0.3633], ["Mg", 0.9604, 0.9518, 0.4031], ["Mg", 0.9124, 0.0327, 0.9267], ["Mg", 0.4271, 0.7659, 0.5797], ["Mg", 0.1888, 0.2654, 0.0664], ["N", 0.9075, 0.166, 0.8129], ["O", 0.6504, 0.3346, 0.6879], ["N", 0.7617, 0.6255, 0.4013], ["N", 0.5533, 0.471, 0.4289]]}, "structure_after_r2scan": {"lattice_angstrom": [[11.459, 0.095, -0.167], [0.095, 11.526, -0.088], [-0.167, -0.088, 11.706]], "sites_fractional": [["Mg", 0.0918, 0.9278, 0.7253], ["Lu", 0.915, 0.5753, 0.6234], ["Mg", 0.7255, 0.4538, 0.4052], ["Lu", 0.218, 0.2502, 0.365], ["Mg", 0.5875, 0.6476, 0.4107], ["O", 0.2485, 0.1064, 0.4875], ["O", 0.1119, 0.2237, 0.2181], ["O", 0.61, 0.0596, 0.4581], ["Mg", 0.3542, 0.0447, 0.9387], ["Mg", 0.3886, 0.3787, 0.2332], ["N", 0.9742, 0.4701, 0.2365], ["Mg", 0.7169, 0.1308, 0.0856], ["O", 0.0551, 0.6251, 0.7517], ["N", 0.4078, 0.2224, 0.3212], ["Mg", 0.099, 0.3587, 0.6113], ["Mg", 0.548, 0.212, 0.7894], ["O", 0.7983, 0.4238, 0.5673], ["Lu", 0.3721, 0.4794, 0.5016], ["N", 0.0078, 0.989, 0.5767], ["Mg", 0.1001, 0.7799, 0.2082], ["N", 0.3885, 0.9341, 0.3283], ["N", 0.237, 0.6596, 0.223], ["N", 0.7122, 0.9253, 0.7413], ["Mg", 0.0729, 0.4799, 0.8585], ["O", 0.9815, 0.4135, 0.7118], ["N", 0.9845, 0.8886, 0.8509], ["Mg", 0.4426, 0.804, 0.9408], ["O", 0.3824, 0.938, 0.5999], ["Mg", 0.5836, 0.6425, 0.0402], ["N", 0.0778, 0.599, 0.0049], ["O", 0.2335, 0.4472, 0.6188], ["Mg", 0.8467, 0.7952, 0.7654], ["Mg", 0.7333, 0.6816, 0.2374], ["O", 0.0624, 0.1124, 0.0054], ["O", 0.9212, 0.0709, 0.2721], ["O", 0.481, 0.0331, 0.818], ["O", 0.8322, 0.4206, 0.9155], ["O", 0.7227, 0.6282, 0.7194], ["Lu", 0.8294, 0.3172, 0.7469], ["Mg", 0.1526, 0.4863, 0.2295], ["O", 0.864, 0.7493, 0.1539], ["Mg", 0.0227, 0.7177, 0.8927], ["Mg", 0.0569, 0.0707, 0.1682], ["Mg", 0.1253, 0.9481, 0.9653], ["Mg", 0.098, 0.1764, 0.8385], ["Mg", 0.4506, 0.27, 0.9989], ["Lu", 0.916, 0.5709, 0.0827], ["Lu", 0.5722, 0.9681, 0.613], ["Mg", 0.7412, 0.0768, 0.3382], ["O", 0.7941, 0.9811, 0.0337], ["O", 0.719, 0.5595, 0.1093], ["Mg", 0.7906, 0.8025, 0.0066], ["O", 0.3212, 0.657, 0.5081], ["Lu", 0.68, 0.3889, 0.0314], ["O", 0.0961, 0.3263, 0.9307], ["N", 0.7521, 0.2749, 0.3622], ["Mg", 0.8713, 0.918, 0.1931], ["Lu", 0.4263, 0.0641, 0.193], ["O", 0.3892, 0.258, 0.8304], ["O", 0.2762, 0.5257, 0.8508], ["O", 0.0489, 0.6066, 0.4959], ["O", 0.3371, 0.1649, 0.055], ["Lu", 0.8619, 0.0382, 0.6877], ["Lu", 0.3262, 0.1201, 0.6986], ["O", 0.6159, 0.2075, 0.9533], ["Lu", 0.6316, 0.2429, 0.5295], ["Mg", 0.938, 0.2761, 0.9693], ["N", 0.621, 0.7955, 0.947], ["O", 0.8873, 0.7618, 0.607], ["O", 0.0423, 0.2713, 0.4709], ["Mg", 0.0947, 0.1321, 0.5589], ["Mg", 0.3209, 0.3905, 0.7551], ["O", 0.4157, 0.6691, 0.0335], ["Mg", 0.5863, 0.2493, 0.2657], ["O", 0.8267, 0.2642, 0.0963], ["Mg", 0.1882, 0.6645, 0.3958], ["Lu", 0.9211, 0.2874, 0.2529], ["N", 0.4229, 0.7398, 0.7662], ["Mg", 0.4436, 0.5768, 0.838], ["Mg", 0.9395, 0.5855, 0.3627], ["Mg", 0.6102, 0.7586, 0.7676], ["O", 0.7922, 0.9049, 0.3612], ["Mg", 0.7471, 0.5681, 0.8724], ["O", 0.0569, 0.911, 0.1181], ["Lu", 0.2575, 0.5695, 0.0369], ["Lu", 0.2267, 0.6269, 0.6874], ["O", 0.2645, 0.407, 0.1184], ["Lu", 0.2495, 0.919, 0.4554], ["N", 0.093, 0.8293, 0.3801], ["Lu", 0.6394, 0.9765, 0.9025], ["O", 0.1664, 0.2206, 0.6889], ["O", 0.1854, 0.8087, 0.642], ["N", 0.588, 0.7985, 0.5175], ["O", 0.3767, 0.9168, 0.0544], ["Mg", 0.4271, 0.0976, 0.443], ["Mg", 0.875, 0.2843, 0.4964], ["O", 0.4439, 0.4929, 0.6863], ["Mg", 0.768, 0.7808, 0.4849], ["O", 0.5295, 0.3541, 0.1356], ["O", 0.5647, 0.734, 0.257], ["O", 0.4867, 0.1615, 0.613], ["N", 0.6127, 0.0793, 0.2073], ["Mg", 0.0392, 0.7887, 0.5435], ["O", 0.5886, 0.5146, 0.9146], ["N", 0.2251, 0.0081, 0.8221], ["Lu", 0.6203, 0.493, 0.6405], ["O", 0.8566, 0.6854, 0.9094], ["O", 0.797, 0.1823, 0.598], ["Lu", 0.3858, 0.7793, 0.1977], ["Mg", 0.5768, 0.8963, 0.3569], ["Mg", 0.3164, 0.8763, 0.7393], ["O", 0.2609, 0.4294, 0.357], ["Mg", 0.9604, 0.9578, 0.4067], ["Mg", 0.9209, 0.0291, 0.9371], ["Mg", 0.4348, 0.7576, 0.5847], ["Mg", 0.1872, 0.2605, 0.063], ["N", 0.9046, 0.1634, 0.8245], ["O", 0.6413, 0.3226, 0.707], ["N", 0.772, 0.6227, 0.3958], ["N", 0.5575, 0.4709, 0.4621]]}, "run_times": ["r²SCAN and HSE06 on the channel's crystal in our DFT code (4 atoms): 11 s on 16 vCPUs (Intel Xeon).", "melt, quench and vibrations of the glass with PET-MAD, 6 runs (120 atoms): 1,989 to 2,199 s each on 4 vCPUs (AMD EPYC).", "r²SCAN relaxation of the glass in our DFT code, 6 runs (120 atoms): 330 to 827 s each on 16 vCPUs (Intel Xeon).", "levels of the glass in our DFT code, once with HSE06 and twice with dielectric-dependent PBE0, 6 runs (120 atoms): 904 to 1,025 s each on 16 vCPUs (Intel Xeon).", "melt and quench of the insulator on the channel with PET-MAD, 10 runs (308 atoms): 1,392 to 2,539 s each on 16 vCPUs (AMD EPYC).", "r²SCAN relaxation of the stack in our DFT code, 10 runs (398 atoms): 651 to 1,464 s each on 16 vCPUs (Intel Xeon)."]}